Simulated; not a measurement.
{"formula": "Tl3LaPu2Te6", "space_group": "C2/m", "property": "effective masses", "method": {"name": "r²SCAN+rVV10 without spin–orbit coupling or phonons, as the bare bands' conductivity masses, averaged over each edge's carriers at 300 K", "program": "The DFT code and BoltzTraP2 26.3.1", "known_error": "We have no test on magnets or on bands as narrow as its electrons', whose masses depend strongly on the functional, and whose real carriers often hop as small polarons."}, "notes": ["A carrier's mass is the harmonic mean over directions.", "The distance to the next band is the least at one k-point, among the states within 0.1 eV of the edge.", "The moments are held in their order, which a real crystal may have lost at 300 K. Another order, even of nearly the same energy, can halve or double a heavy mass.", "In reality an actinide's 5f bands are much changed by spin–orbit coupling and by correlation, which are left out, so the figures for any edge that is made of them are only a rough guide.", "The remaining notes are on the crystal's structure and ground state.", "A partly filled 5f shell has several states in r²SCAN, and a calculation can end in one that is up to 0.1 eV per atom above the lowest, with another gap and another ranking of the magnetic orders.", "With moments on an open 5f shell, the gap in r²SCAN+rVV10 was typically one to two thirds of HSE06's in our tests, both without spin–orbit coupling, which may narrow them.", "r²SCAN+rVV10 can choose the wrong magnetic order, or give one to a crystal that really has none."], "caution": "Some of these results are doubtful; see the notes after them.", "values": {"electron_mass_mₑ": 14, "electron_masses_by_direction_mₑ": {"at 3° from a": 6.4, "at 3° from the normal to the ab plane": 30, "along b": 34}, "electron_density_of_states_mass_mₑ": 6.8, "effective_density_of_conduction_states_at_300_K_per_cm3": 4.4e+20, "distance_to_the_next_conduction_band_of_its_spin_eV": 0.0, "hole_mass_mₑ": 0.7, "hole_masses_by_direction_mₑ": {"at 6° from the normal to the ab plane": 0.62, "along b": 0.68, "at 6° from a": 0.82}, "hole_density_of_states_mass_mₑ": 0.7, "effective_density_of_valence_states_at_300_K_per_cm3": 1.5e+19, "distance_to_the_next_valence_band_of_its_spin_eV": 0.03}, "structure": {"cell": {"a": 7.866, "b": 13.769, "c": 8.44, "beta": 108.44}, "sites": [["Tl", "2a", 0, 0, 0], ["Tl", "4g", 0, 0.335, 0], ["La", "2d", 0, 0.5, 0.5], ["Pu", "4h", 0, 0.1672, 0.5], ["Te", "4i", 0.2322, 0, 0.719], ["Te", "8j", 0.244, 0.3304, 0.722]], "relaxed_in": "r²SCAN+rVV10", "starting_structure": "a calculated one from the Alexandria database"}, "ground_state": {"method": "r²SCAN+rVV10", "program": "dft", "energy_above_hull_meV_per_atom": 0, "magnetic_order": "antiferromagnetic"}, "notes_on_the_results": {"notes": ["The gap of these bands, 0.61 eV, is well under HSE06's, 1.38, so their edges may be other states than the real ones, or have other shapes.", "The magnetic cell is twice as large as the crystal's primitive cell. That folds the bands, so the next band can be the same one, brought from another wavevector.", "The remaining notes are on the crystal's structure and ground state.", "The ground state's moments on plutonium are the spins alone, without the orbital moments that spin–orbit coupling brings. The real moments on plutonium, and their order, may be quite different, or they may vanish.", "The ground state's band edges weren't searched for again with spin–orbit coupling, so its gap with that may be too wide."]}, "run_times": {"this_property": ["r²SCAN+rVV10 single point with band energies, 6 runs (24 atoms, 48 k-points, spin-polarised): from 3.5 min (bands at 24 k-points) to 19 min (bands at 320 k-points) on 16 vCPUs, summing to 61 min.", "BoltzTraP2, band interpolation and Boltzmann transport (24 atoms, 22 bands, 459 irreducible k-points): 14 s on 4 vCPUs (Intel Xeon).", "Together these used 16 vCPU-hours."]}}